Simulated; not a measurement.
{"series": "CH3N(CH3)CH2C(CH3)O*, on the clean faces of conductors", "what_changes": "the face", "about": "These values are gathered from the members' own records, and the series may have further members that aren't given here. A pair of members is compared in the methods that have both. The methods disagree on it if two put it in opposite orders, each by more than any stated margin, and it's otherwise too close to tell if one is within that margin. Signs are counted likewise. A percentage is null where the mean size is within the margin. Agreement between methods doesn't show that they're right.", "quantities": [{"quantity": "the energy of CH3N(CH3)CH2C(CH3)O(g) → CH3N(CH3)CH2C(CH3)O*, in eV", "methods_and_checks": ["Plane-wave PAW DFT. rev-vdW-DF2 made the structures and vibrations, from starts that learned potentials proposed, and r²SCAN+rVV10, optB88-vdW and RPBE are single points on those structures. optB88-vdW is close kin to rev-vdW-DF2, so their agreement shows little, and RPBE has no dispersion, so it binds large fragments too weakly. A star marks what is adsorbed. Each fragment is alone in its cell on a clean face, where a film that grows is crowded and rough. Energies are electronic, with no zero-point energy unless they say so. Against 9 binding energies of H, O and small molecules on Ru, Rh and Ir, derived from measurements, the mean absolute error was 0.33 eV (29% of the mean size) in rev-vdW-DF2, 0.49 (43%) in r²SCAN+rVV10, 0.33 (29%) in optB88-vdW and 0.29 (25%) in RPBE. In rev-vdW-DF2, all of them were too strong. RPBE's error is mostly that of NH₃ and two alkanes, which it binds too weakly or not at all. In rev-vdW-DF2, 7 differences between them of over 0.2 eV (0.61 on average) were 25% off, and 100% had the right sign. So rev-vdW-DF2 missed our pass mark (0.2 eV and 25%, with differences under 50% off and 85% right in sign). Trends between faces are barely tested. No measured case had a halogen, a precursor or a large ligand, or was on Mo or a compound."], "members": [{"member": "Cu(111)", "rev-vdW-DF2": -0.86, "r²SCAN+rVV10": -1.2, "optB88-vdW": -1.0, "RPBE": 0.52}, {"member": "Ni(111)", "rev-vdW-DF2": -1.6, "r²SCAN+rVV10": -2.11, "optB88-vdW": -1.68, "RPBE": 0.38}, {"member": "NiAl(100)", "rev-vdW-DF2": -3.38, "r²SCAN+rVV10": -3.63, "optB88-vdW": -3.51, "RPBE": -1.82}, {"member": "NiAl(110)", "rev-vdW-DF2": -1.59, "r²SCAN+rVV10": -1.77, "optB88-vdW": -1.7, "RPBE": 0.18}, {"member": "NiSi(010)", "rev-vdW-DF2": -2.92, "r²SCAN+rVV10": -3.4, "optB88-vdW": -2.97, "RPBE": -1.17}, {"member": "NiSi(111)", "rev-vdW-DF2": -2.74, "r²SCAN+rVV10": -3.17, "optB88-vdW": -2.8, "RPBE": -0.98}, {"member": "NiSi₂(111)", "rev-vdW-DF2": -1.9, "r²SCAN+rVV10": -2.09, "optB88-vdW": -2.01, "RPBE": -0.32}, {"member": "Ni₂Al₃(10-11)", "rev-vdW-DF2": -3.17, "r²SCAN+rVV10": -3.34, "optB88-vdW": -3.31, "RPBE": -1.73}, {"member": "δ-Ni₂Si(100)", "rev-vdW-DF2": -2.02, "r²SCAN+rVV10": -2.35, "optB88-vdW": -2.06, "RPBE": -0.53}, {"member": "η₂-CuAl(001)", "rev-vdW-DF2": -2.81, "r²SCAN+rVV10": -2.95, "optB88-vdW": -3.01, "RPBE": -1.32}, {"member": "θ-CuAl₂(001)", "rev-vdW-DF2": -2.92, "r²SCAN+rVV10": -3.22, "optB88-vdW": -3.08, "RPBE": -1.4}, {"member": "θ-CuAl₂(101)", "rev-vdW-DF2": -2.09, "r²SCAN+rVV10": -2.41, "optB88-vdW": -2.16, "RPBE": -0.48}], "agreement": {"margin": 0.05, "all methods but RPBE": {"on_each_member's_sign": {"agree": 12, "disagree": 0}, "on_each_pair's_order": {"agree": 58, "disagree": 3, "too_close_to_tell": 5}}, "all methods": {"on_each_member's_sign": {"agree": 9, "disagree": 3}, "on_each_pair's_order": {"agree": 57, "disagree": 5, "too_close_to_tell": 4}}, "r²SCAN+rVV10 against rev-vdW-DF2": {"on_each_member's_sign": {"agree": 12, "disagree": 0}, "on_each_pair's_order": {"agree": 60, "disagree": 2, "too_close_to_tell": 4}, "mean_difference": -0.303, "mean_absolute_difference_as_percent_of_the_mean_size": 13.0, "mean_absolute_difference_in_changes_between_members_as_percent_of_their_mean_size": 16.2}, "optB88-vdW against rev-vdW-DF2": {"on_each_member's_sign": {"agree": 12, "disagree": 0}, "on_each_pair's_order": {"agree": 62, "disagree": 0, "too_close_to_tell": 4}, "mean_difference": -0.107, "mean_absolute_difference_as_percent_of_the_mean_size": 4.6, "mean_absolute_difference_in_changes_between_members_as_percent_of_their_mean_size": 6.4}, "RPBE against rev-vdW-DF2": {"on_each_member's_sign": {"agree": 9, "disagree": 3}, "on_each_pair's_order": {"agree": 62, "disagree": 1, "too_close_to_tell": 3}, "mean_difference": 1.61, "mean_absolute_difference_as_percent_of_the_mean_size": 69.0, "mean_absolute_difference_in_changes_between_members_as_percent_of_their_mean_size": 22.0}}}]}